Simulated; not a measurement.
{"formula": "MnNi2Ga2", "space_group": "P-3m1", "property": "Bader charges", "method": {"name": "r²SCAN, with Bader's analysis of the density", "program": "our DFT code", "known_error": "In our tests on over 100 crystals, our DFT code's and VASP's mean charges of an element differed by 0.01 e in the median, and by about 0.3 e at most, in perchlorates, where our DFT code's match a calculation with all the electrons."}, "notes": ["A Bader charge is not an oxidation state: in a salt it's usually smaller, and in an alloy it also counts how the atoms share the space.", "Our own script averages the atoms' charges, and gives any maximum of the density on a bond between two like atoms of a non-metal or metalloid to those atoms.", "Electrons between the atoms, as in an electride, count as an atom's unless the density has a maximum there.", "The remaining notes are on the crystal's structure and ground state.", "r²SCAN can give a metal moments that are too large, or that the real one lacks, and can choose the wrong order."], "structure": {"cell": {"a": 4.066, "c": 4.796}, "sites": [["Mn", "1a", 0, 0, 0], ["Ni", "2d", "1/3", "2/3", 0.1521], ["Ga", "2d", "1/3", "2/3", 0.6516]], "relaxed_in": "r²SCAN", "starting_structure": "a calculated one from the Alexandria database"}, "values": {"mean_charges_e": {"Mn": 0.69, "Ni": -0.58, "Ga": 0.24}, "mean_basin_volumes_Å3": {"Mn": 12.0, "Ni": 13.6, "Ga": 14.8}}, "ground_state": {"method": "r²SCAN", "program": "our DFT code", "energy_above_hull_meV_per_atom": 72, "magnetic_order": "ferromagnetic"}, "run_times": {"this_property": ["Our DFT code, r²SCAN single point with Bader charges (5 atoms, 1,440 k-points, spin-polarised): 76 s on 4 vCPUs (AMD EPYC)."]}}